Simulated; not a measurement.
{"material": "amorphous SiO₂/largely crystalline HfO₂ with an oxide layer of 75% Ga and 25% Sm", "family": "dipole layers between amorphous silica and largely crystalline hafnia", "design": {"dopant": "Ga", "codopant": "Sm", "share": 25}, "added_cations_1e14_per_cm2": {"Ga": 5.44, "Sm": 1.81}, "method": "Learned potentials made this structure. NEP89 quenched the two films, and PET-MAD relaxed them, and then, with every mass set to 25 u, melted the middle of the stack at 5000 K, held it at 3200 K for 4.5 ps, cooled it to 1400 K in 9 ps and then to 100 K, and relaxed it. r²SCAN in our DFT code at 500 eV (PAW, Γ point, dipole correction) then relaxed it for up to 12 steps, towards 0.12 eV/Å. Atoms tagged 0 stayed where the potentials put them, and those tagged 2 moved as one body. The undoped stacks' and crystalline oxides' values were calculated beforehand in our DFT code, with the same PAW files. A threshold shift is the vacuum step of a blank, which is the same stack with a layer of HfO₂, less this stack's. The learned potential is poor for open 4f shells, so it melted Y in place of Sm, and only the DFT relaxation tells the two apart. There Sm is trivalent, with its 4f electrons held in the core, so their levels are left out of the gap.", "check_against_measurements": "This method missed its check: for six elements, differences between mean shifts were 0.32 V off, where 0.25 was allowed and predicting no change gives 0.44. That supports a large change's direction, and not its size. The other quantities are unchecked. No measured shift was compared for Ga. No measured shift was compared for Sm.", "limits": "There is no silicon channel, gate metal or fixed charge, and the layer was put at the interface by hand. The potentials have no explicit long-range electrostatics. PET-MAD's energies favour large dipoles more than r²SCAN's do, so it probably exaggerates differences between layers. The slab's free faces can set its gap. The melt's height is fixed by an assumed volume for each oxide, which the added thickness mostly repeats.", "note": "This is one small glass. Its step scatters from glass to glass by 0.6 to 1.2 V, depending on the layer, so only the mean of many is a prediction. A state's shares are as our DFT code divides it among the atoms, and another division would give other shares.", "caution": "Some of these results are doubtful; see the notes after them.", "zero_of_the_shifts": "The blank only adds HfO₂ to HfO₂, which should shift nothing, yet its vacuum step lies 0.26 ± 0.05 V from that of the stack with no layer, for an unknown cause. So the zero of these shifts is unsure by about that much, and those from the blank were mostly more negative than the measured ones. This layer's mean shift is negative from the blank and positive from the stack with no layer, so the calculation doesn't show which way it moves a threshold.", "threshold_shift_of_all_cells_V": {"mean": -0.118, "standard_error": 0.086, "cells": 127, "mean_from_the_stack_with_no_layer": 0.145}, "r2SCAN": {"vacuum_step_hafnia_less_silica_eV": -1.581, "slab_gap_eV": 3.854, "highest_filled_state_shares": {"Si": 0.03, "O": 0.95, "Hf": 0.01, "Ga": 0.01, "Sm": 0.0}, "lowest_empty_state_shares": {"Si": 0.0, "O": 0.39, "Hf": 0.6, "Ga": 0.0, "Sm": 0.0}, "threshold_shift_V": -0.251, "largest_force_left_eV_per_angstrom": 0.085, "dopants": {"Ga": {"effective_coordination_number": 4.45, "oxygen_bond_angstrom": 1.904, "share_of_its_oxygens_on_Si": 0.45, "share_of_its_oxygens_on_Hf": 0.55}, "Sm": {"effective_coordination_number": 5.37, "oxygen_bond_angstrom": 2.324, "share_of_its_oxygens_on_Si": 0.33, "share_of_its_oxygens_on_Hf": 0.78}}, "Si_O_Si_bridges": 41, "oxygens_on_one_Si": 14, "O_O_bonds": 0}, "structure_from_the_learned_potentials": {"cell_angstrom": [10.5, 10.5, 29.0], "elements": "Si O O O O Si O Si O O O O O O O O Si O O O O Si Si O Si Si Si Si O O O O O O O O O Si O O O Si Si O O O Si O Si Si Si Si O O Si O O O O O O O Si Si O O Si Si O Si O O Hf O O O Hf O O Hf O Hf Hf Hf O O O Hf Hf Hf O O O O O O O O O O O Hf O Hf Hf O O O Hf Hf O Hf O Hf O O O O O Hf Hf O O O O O Hf O O O O Hf Hf O Hf O O O O O O O Hf Hf Ga O O O Ga O Ga O O O O Ga O O Ga Sm Ga Sm O O", "tags": "11111001100110100000000001110111011111111100100110011011011010110000000121211111112121121212121212212222112111111121222221222111221221112222122211111111111111111111", "positions_angstrom": [[2.573, 9.641, 11.06], [6.561, 4.35, 11.652], [10.378, 9.898, 12.944], [2.516, 8.016, 11.004], [4.006, 10.299, 10.548], [8.188, 0.898, 6.901], [1.486, 5.811, 5.252], [5.597, 3.842, 12.816], [0.094, 7.338, 11.613], [5.612, 6.841, 7.249], [10.018, 4.666, 8.512], [8.397, 6.243, 11.11], [3.284, 9.572, 15.039], [2.063, 1.444, 7.872], [8.739, 8.88, 10.515], [3.98, 1.221, 5.924], [5.26, 0.381, 6.494], [0.76, 6.857, 7.568], [5.217, 0.581, 8.095], [10.128, 4.132, 6.005], [8.543, 2.496, 7.228], [6.962, 6.324, 8.047], [1.515, 7.2, 6.162], [6.756, 0.891, 6.089], [4.861, 9.972, 9.203], [1.521, 6.735, 11.209], [10.163, 2.694, 10.768], [4.984, 2.443, 16.282], [9.312, 0.175, 5.927], [4.208, 3.17, 12.251], [10.347, 5.144, 14.952], [2.113, 5.682, 12.363], [3.102, 7.544, 6.375], [0.71, 1.116, 14.439], [6.502, 2.697, 13.615], [2.565, 10.059, 12.629], [6.28, 9.48, 9.826], [4.769, 5.4, 15.304], [1.515, 10.332, 10.074], [10.378, 1.699, 9.451], [6.775, 5.361, 9.361], [9.822, 4.099, 16.122], [1.259, 4.335, 5.966], [4.125, 8.691, 8.51], [1.52, 5.859, 9.838], [7.865, 5.227, 7.182], [2.407, 1.551, 6.242], [8.302, 7.963, 13.028], [8.986, 7.672, 11.626], [0.943, 5.465, 8.389], [9.067, 4.085, 7.261], [7.762, 9.148, 9.249], [8.6, 3.262, 15.423], [0.387, 9.993, 7.792], [9.93, 0.868, 13.369], [7.119, 9.41, 16.507], [1.448, 0.438, 5.546], [8.837, 3.676, 10.548], [6.448, 1.757, 15.947], [7.754, 7.709, 8.48], [1.131, 3.323, 11.062], [8.077, 10.421, 8.246], [7.7, 4.885, 10.647], [7.542, 2.197, 14.801], [0.643, 8.482, 5.609], [5.111, 9.277, 6.17], [0.287, 9.986, 6.168], [4.492, 8.036, 7.053], [2.027, 2.975, 5.508], [0.948, 0.635, 8.793], [1.867, 4.512, 7.469], [5.235, 5.118, 13.768], [8.447, 9.728, 22.209], [8.518, 6.233, 20.021], [4.566, 9.721, 23.695], [3.53, 2.657, 20.04], [9.891, 1.166, 19.594], [5.112, 4.04, 16.089], [1.142, 8.45, 18.966], [7.288, 6.392, 17.465], [8.862, 8.088, 17.997], [1.303, 9.38, 14.358], [0.612, 0.966, 23.306], [1.951, 6.515, 18.168], [7.332, 0.979, 21.926], [0.627, 6.693, 16.85], [4.442, 10.2, 17.879], [5.864, 0.974, 23.32], [4.624, 8.211, 19.611], [3.204, 6.212, 22.215], [3.366, 9.754, 20.073], [1.757, 9.714, 23.734], [8.898, 9.725, 20.081], [4.566, 6.216, 23.697], [5.657, 6.522, 16.106], [1.759, 6.211, 23.734], [8.485, 0.991, 14.208], [7.012, 6.228, 23.748], [1.762, 2.713, 23.733], [8.137, 6.82, 15.656], [4.616, 4.472, 21.732], [0.614, 7.965, 23.31], [4.612, 0.969, 21.734], [0.614, 4.464, 23.309], [2.342, 9.908, 17.989], [2.013, 3.7, 14.058], [4.569, 2.724, 23.689], [8.635, 2.747, 20.097], [7.361, 9.784, 18.48], [9.94, 7.783, 19.681], [3.24, 5.923, 15.386], [9.559, 4.507, 19.553], [2.238, 1.302, 16.911], [2.134, 2.644, 18.344], [9.859, 0.978, 21.722], [6.148, 5.06, 18.6], [9.864, 7.973, 21.727], [4.617, 7.964, 21.737], [9.817, 9.728, 23.68], [5.863, 4.474, 23.322], [8.45, 6.228, 22.215], [4.49, 2.389, 17.859], [7.334, 7.976, 21.929], [7.012, 2.725, 23.742], [7.009, 9.725, 23.739], [6.72, 1.142, 18.832], [4.501, 4.512, 19.451], [1.324, 0.757, 19.166], [2.086, 0.964, 21.918], [9.818, 6.222, 23.688], [0.457, 3.07, 19.308], [8.448, 2.728, 22.211], [3.202, 9.715, 22.216], [5.983, 9.643, 20.07], [4.934, 0.889, 19.503], [1.071, 9.49, 16.479], [9.861, 4.476, 21.726], [2.09, 7.963, 21.925], [7.334, 4.481, 21.931], [2.086, 4.464, 21.92], [1.051, 7.385, 14.278], [9.82, 2.724, 23.682], [5.865, 7.971, 23.324], [3.202, 2.716, 22.211], [9.768, 9.453, 16.894], [6.219, 7.844, 18.368], [9.542, 8.903, 15.187], [2.855, 4.606, 18.21], [9.991, 6.98, 15.383], [0.676, 3.271, 16.565], [1.878, 2.279, 15.294], [9.199, 0.402, 17.846], [3.944, 1.882, 15.128], [5.952, 9.282, 14.215], [9.085, 4.779, 17.494], [7.687, 8.621, 14.649], [3.698, 6.301, 20.013], [9.774, 1.875, 12.127], [2.438, 3.766, 12.234], [4.991, 8.697, 16.209], [1.738, 5.606, 14.33], [4.467, 0.22, 13.63], [0.553, 5.978, 19.575], [3.401, 7.932, 17.859]]}, "structure_after_r2SCAN": {"cell_angstrom": [10.5, 10.5, 29.0], "elements": "Si O O O O Si O Si O O O O O O O O Si O O O O Si Si O Si Si Si Si O O O O O O O O O Si O O O Si Si O O O Si O Si Si Si Si O O Si O O O O O O O Si Si O O Si Si O Si O O Hf O O O Hf O O Hf O Hf Hf Hf O O O Hf Hf Hf O O O O O O O O O O O Hf O Hf Hf O O O Hf Hf O Hf O Hf O O O O O Hf Hf O O O O O Hf O O O O Hf Hf O Hf O O O O O O O Hf Hf Ga O O O Ga O Ga O O O O Ga O O Ga Sm Ga Sm O O", "tags": "11111001100110100000000001110111011111111100100110011011011010110000000121211111112121121212121212212222112111111121222221222111221221112222122211111111111111111111", "positions_angstrom": [[2.566, 9.661, 11.02], [6.5, 4.393, 11.611], [10.259, 10.024, 12.809], [2.555, 8.044, 10.975], [4.011, 10.329, 10.547], [8.188, 0.898, 6.901], [1.486, 5.811, 5.252], [5.465, 3.907, 12.715], [0.09, 7.393, 11.492], [5.612, 6.841, 7.249], [10.018, 4.666, 8.512], [8.404, 6.236, 11.053], [3.14, 9.818, 14.895], [2.063, 1.444, 7.872], [8.722, 8.906, 10.492], [3.98, 1.221, 5.924], [5.26, 0.381, 6.494], [0.76, 6.857, 7.568], [5.217, 0.581, 8.095], [10.128, 4.132, 6.005], [8.543, 2.496, 7.228], [6.962, 6.324, 8.047], [1.515, 7.2, 6.162], [6.756, 0.891, 6.089], [4.861, 9.972, 9.203], [1.524, 6.793, 11.144], [10.08, 2.736, 10.688], [4.838, 2.594, 16.164], [9.312, 0.175, 5.927], [4.084, 3.215, 12.15], [10.168, 5.296, 14.77], [2.075, 5.76, 12.312], [3.102, 7.544, 6.375], [0.559, 1.238, 14.337], [6.313, 2.713, 13.504], [2.451, 10.163, 12.536], [6.271, 9.465, 9.816], [4.639, 5.513, 15.169], [1.512, 10.318, 10.034], [10.357, 1.695, 9.422], [6.71, 5.385, 9.345], [9.631, 4.27, 15.948], [1.259, 4.335, 5.966], [4.125, 8.691, 8.51], [1.566, 5.876, 9.807], [7.865, 5.227, 7.182], [2.407, 1.551, 6.242], [8.314, 7.933, 12.98], [8.978, 7.679, 11.562], [0.943, 5.465, 8.389], [9.067, 4.085, 7.261], [7.752, 9.151, 9.231], [8.415, 3.418, 15.249], [0.387, 9.993, 7.792], [9.79, 0.969, 13.277], [7.003, 9.621, 16.303], [1.448, 0.438, 5.546], [8.736, 3.678, 10.425], [6.295, 1.877, 15.848], [7.754, 7.709, 8.48], [1.03, 3.393, 10.993], [8.077, 10.421, 8.246], [7.648, 4.904, 10.606], [7.39, 2.289, 14.698], [0.643, 8.482, 5.609], [5.111, 9.277, 6.17], [0.287, 9.986, 6.168], [4.492, 8.036, 7.053], [2.027, 2.975, 5.508], [0.948, 0.635, 8.793], [1.867, 4.512, 7.469], [5.087, 5.193, 13.634], [8.244, 9.96, 22.013], [8.311, 6.459, 19.809], [4.363, 9.953, 23.499], [3.314, 2.889, 19.87], [9.679, 1.388, 19.401], [5.025, 4.181, 15.973], [0.965, 8.641, 18.8], [7.136, 6.576, 17.325], [8.696, 8.304, 17.82], [1.19, 9.528, 14.234], [0.409, 1.198, 23.11], [1.763, 6.712, 18.005], [7.128, 1.211, 21.729], [0.459, 6.841, 16.667], [4.284, 10.382, 17.737], [5.66, 1.206, 23.123], [4.447, 8.429, 19.412], [3.001, 6.444, 22.018], [3.176, 9.966, 19.892], [1.554, 9.946, 23.537], [8.706, 9.946, 19.892], [4.363, 6.447, 23.5], [5.53, 6.635, 15.943], [1.555, 6.443, 23.537], [8.344, 1.093, 14.118], [6.808, 6.459, 23.551], [1.558, 2.944, 23.536], [7.989, 6.999, 15.53], [4.413, 4.703, 21.535], [0.411, 8.196, 23.114], [4.409, 1.201, 21.538], [0.41, 4.696, 23.113], [2.167, 10.111, 17.842], [1.855, 3.821, 13.962], [4.366, 2.955, 23.492], [8.42, 2.978, 19.911], [7.182, 9.993, 18.286], [9.758, 7.999, 19.496], [3.114, 6.038, 15.259], [9.352, 4.72, 19.365], [2.071, 1.498, 16.785], [1.922, 2.859, 18.198], [9.656, 1.21, 21.526], [5.959, 5.271, 18.464], [9.66, 8.204, 21.53], [4.413, 8.195, 21.541], [9.613, 9.959, 23.484], [5.66, 4.706, 23.125], [8.246, 6.459, 22.018], [4.324, 2.567, 17.728], [7.131, 8.207, 21.733], [6.809, 2.957, 23.545], [6.806, 9.957, 23.542], [6.568, 1.356, 18.668], [4.299, 4.728, 19.276], [1.105, 0.962, 19.005], [1.882, 1.196, 21.722], [9.614, 6.454, 23.492], [0.245, 3.286, 19.142], [8.244, 2.96, 22.014], [2.999, 9.947, 22.02], [5.809, 9.852, 19.892], [4.778, 1.104, 19.332], [0.91, 9.668, 16.342], [9.658, 4.708, 21.529], [1.887, 8.194, 21.728], [7.131, 4.712, 21.734], [1.883, 4.695, 21.723], [0.95, 7.528, 14.14], [9.616, 2.956, 23.486], [5.662, 8.203, 23.127], [2.999, 2.947, 22.015], [9.596, 9.652, 16.711], [6.043, 8.058, 18.166], [9.41, 9.066, 15.023], [2.665, 4.805, 18.031], [9.83, 7.147, 15.178], [0.472, 3.445, 16.416], [1.707, 2.421, 15.182], [9.028, 0.607, 17.652], [3.795, 2.074, 15.014], [5.879, 9.428, 13.968], [8.886, 4.954, 17.307], [7.57, 8.768, 14.482], [3.49, 6.523, 19.826], [9.63, 1.992, 12.058], [2.323, 3.861, 12.161], [4.83, 8.841, 16.0], [1.59, 5.735, 14.237], [4.418, 0.496, 13.408], [0.346, 6.185, 19.393], [3.205, 8.133, 17.69]]}, "notes_on_the_results": {"known_limit": "Where our DFT code holds a lanthanide's 4f shell in the core, it uses pslibrary's PAW files with an added f projector. That projector was set by agreement with VASP, so a repeat in VASP isn't wholly independent. "}, "run_times": ["melt and quench of 2 cells with the learned potential PET-MAD, 64 runs (164 atoms): 2,119 to 5,181 s each on 4 vCPUs (AMD EPYC, Intel Xeon).", "r²SCAN relaxation in our DFT code, 128 runs (164 atoms): 123 to 855 s each on 16 vCPUs (AMD EPYC, Intel Xeon).", "HSE06 single point in our DFT code, 4 runs (164 atoms): 440 to 937 s each on 16 vCPUs (AMD EPYC, Intel Xeon)."]}